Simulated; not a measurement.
{"formula": "MnTiVSe2S2", "space_group": "Cm", "property": "relaxed structure and formation energy", "method": {"name": "r²SCAN", "program": "dft", "known_error": "On compounds other than oxides and halides in our tests, it missed measured formation enthalpies by 0.06 eV per atom and volumes by 1.6% on average. Its competing phases and elements may have used any of our builds. Put on one zero, their energies agreed within 0.13 meV per atom in nine of ten, but about one magnetic run in fifty ended in another state."}, "notes": ["A learned potential took the relaxation's first steps, and DFT finished it. No distortion of lower symmetry was looked for, except any that an order of spins or orbitals brings, so the crystal may be unstable against one.", "The hull is built from a list of measured and predicted phases of these elements, in the same method. Most of those were relaxed by a learned potential and then loosely by DFT, which in a few left the potential's cell as it was.", "In our tests the cohesive energies of 22 transition metals missed by 0.4 eV per atom on average, and a compound carries its elements' errors in proportion.", "A label such as Se1 counts that element's sites, in the structure's order.", "Our list of phases has no other structure of this formula, so none was compared.", "Its gap is called direct or indirect in the zone of the magnetic cell, which is twice as large as the crystal's primitive cell and folds its bands.", "r²SCAN can choose the wrong magnetic order, or give one to a crystal that really has none."], "caution": "Some of these results are doubtful; see the notes after them.", "values": {"formation_energy_eV_per_atom": -1.264, "energy_above_hull_meV_per_atom": 0, "cohesive_energy_eV_per_atom": 4.63, "band_gap_eV": 0.41, "gap_is_direct": false, "least_direct_gap_eV": 0.58, "density_g_per_cm3": 4.64, "volume_Å3_per_atom": 19.2, "magnetic_order": "antiferromagnetic", "kind_of_order_is_decided_in_this_method": true, "net_moment_μB_per_formula_unit": 0.0, "dimensions_of_bonding": 3, "is_polar": true, "nearest_neighbours_Å": {"Ti–S": 2.33, "V–S": 2.42, "Mn–S": 2.5, "Mn–Se": 2.61, "V–Se": 2.63}, "neighbours": {"Mn": "2 S at 2.50 and 2.54 Å, 4 Se (2 at 2.61 and 2 at 2.70 Å), 1 V at 3.06 Å and 1 Ti at 3.16 Å [MnS₂Se₄ octahedron, angles 83 to 95°]", "Ti": "3 S (1 at 2.33 and 2 at 2.40 Å), 3 Se (2 at 2.67 and 1 at 2.71 Å), 2 V at 3.13 Å and 1 Mn at 3.16 Å [TiS₃Se₃ octahedron, angles 80 to 100°]", "V": "3 S (1 at 2.42 and 2 at 2.44 Å), 3 Se (2 at 2.63 and 1 at 2.65 Å), 1 Mn at 3.06 Å and 2 Ti at 3.13 Å [VS₃Se₃ octahedron, angles 82 to 97°]", "Se1": "2 Mn at 2.61 Å, 2 V at 2.63 Å and 1 Ti at 2.71 Å", "Se2": "1 V at 2.65 Å, 2 Ti at 2.67 Å and 2 Mn at 2.70 Å", "S1": "1 Ti at 2.33 Å, 2 V at 2.44 Å and 1 Mn at 2.50 Å", "S2": "2 Ti at 2.40 Å, 1 V at 2.42 Å and 1 Mn at 2.54 Å"}, "shortest_distances_of_other_pairs_Å": {"Mn–Mn": 3.58, "Ti–Ti": 3.58, "V–V": 3.58}, "lowest_mixture_of_other_formulas": [{"formula": "V3S4", "space_group": "C2/m", "share_of_atoms": 0.286, "formation_energy_eV_per_atom": -1.304, "structure_is_from": "the Materials Project"}, {"formula": "MnTi4Se8", "space_group": "C2/m", "share_of_atoms": 0.265, "formation_energy_eV_per_atom": -1.283, "structure_is_by_analogy": true}, {"formula": "MnSe", "space_group": "F-43m", "share_of_atoms": 0.245, "formation_energy_eV_per_atom": -0.94, "structure_is_from": "the Materials Project"}, {"formula": "Ti3VS6", "space_group": "R-3", "share_of_atoms": 0.204, "formation_energy_eV_per_atom": -1.562, "structure_is_from": "the Materials Project"}], "energy_above_that_mixture_meV_per_atom": -2}, "structure": {"cell": {"a": 13.544, "b": 3.576, "c": 6.207, "beta": 116.62}, "sites": [["Mn", "2a", 0, 0, 0], ["Ti", "2a", 0.2604, 0, 0.2179], ["V", "2a", 0.748, 0, 0.7925], ["Se", "2a", 0.3682, 0, 0.7051], ["Se", "2a", 0.6399, 0, 0.3158], ["S", "2a", 0.1303, 0, 0.8142], ["S", "2a", 0.8782, 0, 0.2145]], "relaxed_in": "r²SCAN", "before_relaxation": {"source": "a calculated one from the Open Quantum Materials Database", "space_group": "Cm", "cell": {"a": 13.237, "b": 3.532, "c": 6.179, "beta": 116.69}, "sites": [["Mn", "2a", 0, 0, 0], ["Ti", "2a", 0.2569, 0, 0.2117], ["V", "2a", 0.7467, 0, 0.7948], ["Se", "2a", 0.3664, 0, 0.6992], ["Se", "2a", 0.6359, 0, 0.314], ["S", "2a", 0.1244, 0, 0.7977], ["S", "2a", 0.8811, 0, 0.2088]]}}, "notes_on_the_results": {"notes": ["Through its 4 Se and 2 S, Mn shares faces with 1 Ti and 1 V, edges with 2 Mn, and corners with 6 Ti and 6 V. Through its 3 Se and 3 S, Ti shares a face with 1 Mn, edges with 2 Ti and 4 V, and corners with 6 Mn. Through its 3 Se and 3 S, V shares a face with 1 Mn, edges with 4 Ti and 2 V, and corners with 6 Mn.", "The formation energy is relative to antiferromagnetic δ-Mn (lower in r²SCAN than its usual form), ω-Ti (lower in r²SCAN than its usual form), bcc V, trigonal Se and orthorhombic S₈.", "The MnSe in the mixture lies 40 meV per atom below its usual form, which is in space group Fm-3m (COD 1541251).", "In its magnetic order, a distortion shifts atoms by up to 0.01 Å, which is averaged out in the structure that is given.", "Without a U, the gap in r²SCAN of a compound with moments on an open d shell can be several times too narrow."]}, "run_times": {"relaxation_and_ground_state": ["The learned potential PET-OMat, first guess at the structure, which DFT may not use (7 atoms): 13 s on 4 vCPUs (AMD EPYC).", "r²SCAN single point (7 atoms, 80 k-points, spin-polarised): 18 s on 4 vCPUs (AMD EPYC).", "r²SCAN single point, 27 runs (spin-polarised): from 12 s (7 atoms, 384 k-points, light settings) to 58 s (14 atoms, 384 k-points) on 16 vCPUs (AMD EPYC), summing to 11 min.", "r²SCAN relaxation, 3 runs (spin-polarised): from 25 s (7 atoms, 288 k-points, 6 steps) to 37 s (14 atoms, 64 k-points, 6 steps) on 16 vCPUs (AMD EPYC), summing to 99 s.", "r²SCAN single point, 6 runs (spin-polarised, light settings): from 28 s (7 atoms, 384 k-points) to 78 s (14 atoms, 192 k-points) on 16 vCPUs (AMD EPYC), summing to 4.5 min.", "r²SCAN single point with band energies, 3 runs (14 atoms, 384 k-points, spin-polarised): from 55 s (bands at 45 k-points) to 2.5 min (bands at 260 k-points) on 16 vCPUs (AMD EPYC), summing to 4.3 min.", "Together these used 5.7 vCPU-hours."]}}